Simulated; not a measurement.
{"formula": "Sc4Ga2S", "space_group": "C2/m", "property": "Bader charges", "method": {"name": "r²SCAN, with Bader's analysis of the density", "program": "our DFT code", "known_error": "In our tests on over 100 crystals, our DFT code's and VASP's mean charges of an element differed by 0.01 e in the median, and by about 0.3 e at most, in perchlorates, where our DFT code's match a calculation with all the electrons."}, "notes": ["Sites are numbered by element in the order of the structure's list, and are given only where an element's atoms differ by 0.05 e or more.", "A Bader charge is not an oxidation state: in a salt it's usually smaller, and in an alloy it also counts how the atoms share the space.", "Our own script averages the atoms' charges, and gives any maximum of the density on a bond between two like atoms of a non-metal or metalloid to those atoms.", "Electrons between the atoms, as in an electride, count as an atom's unless the density has a maximum there."], "structure": {"cell": {"a": 11.057, "b": 3.834, "c": 7.894, "beta": 123.67}, "sites": [["Sc", "4i", 0.0911, 0, 0.3725], ["Sc", "4i", 0.3268, 0, 0.9195], ["Ga", "4i", 0.3743, 0, 0.3349], ["S", "2a", 0, 0, 0]], "relaxed_in": "r²SCAN", "starting_structure": "a calculated one from the Alexandria database"}, "values": {"mean_charges_e": {"Sc": 1.4, "Ga": -1.88, "S": -1.86}, "charges_of_unlike_sites_e": {"Sc1": 1.43, "Sc2": 1.38}, "mean_basin_volumes_Å3": {"Sc": 13.3, "Ga": 30.5, "S": 25.2}}, "ground_state": {"method": "r²SCAN", "program": "our DFT code", "energy_above_hull_meV_per_atom": 58, "magnetic_order": "none"}, "run_times": {"this_property": ["Our DFT code, r²SCAN single point with Bader charges (7 atoms, 756 k-points): 12 s on 16 vCPUs (AMD EPYC)."]}}